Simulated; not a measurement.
{"material": "amorphous Ti₀.₈Zr₀.₂O₂ on GaAs", "family": "amorphous insulators on silicon, germanium and other cubic channels", "design": {"channel": "GaAs", "host": "Ti", "guest": "Zr", "share": 0.2, "nitrogen": 0}, "what": "one periodic stack of amorphous Ti₀.₈Zr₀.₂O₂ and GaAs(001), with two interfaces", "formula": "Ga48Ti36Zr9As40O102", "method": "A stack is periodic, with two abrupt interfaces on GaAs(001), and has no native oxide, interlayer, hydrogen or fixed charge. Both of the channel's faces end in Ga. The insulator has just enough extra anions to take the electrons of the faces' cut bonds. The insulator was melted and quenched between the faces by the learned potential PET-MAD, with every mass set to 25 u, under restraints that keep the channel whole, its back bonds free of anions, the anions apart and the film unpolarised. Then r²SCAN relaxed it for up to about eight steps at one k-point, with the channel's inner planes held, and lined up the two sides by the potentials at their atoms. The insulator's edges are medians over 6 cells of the glass alone, which PET-MAD quenched and r²SCAN relaxed. They are from PBE0 with 1/ε∞ of exact exchange, in one snapshot of PET-MAD's zero-point and 300 K vibrations. The channel's edges are HSE06's at r²SCAN's lattice, with the valence edge raised as spin–orbit coupling raises r²SCAN's. The code is our DFT code, but for the channel's lattice and spin–orbit shift and the glass's ε∞, which are VASP's.", "check_against_measurements": {"summary": "This method failed its check, against internal photoemission from one group on 12 channels and photoemission from seven groups on silicon. Between channels, a change in the insulator's conduction edge over the channel's valence edge was 0.68 eV off (root mean square), where 0.5 was allowed and predicting no change gives 0.70. A change of insulator was 0.69 eV off for electrons, against 0.64, and 0.87 for holes, against 0.92. Without silica, both were about twice as far off as predicting no change. Against internal photoemission, the conduction edges of insulators other than silica lay 0.5 eV too low on silicon, on average, and 0.5 eV too high on germanium. Barriers for holes were 0.7 eV too high on average, and Al₂O₃'s and HfO₂'s on silicon 0.9 to 2.3 eV too high. Nine of the alloy channels weren't compared, SiGe among them. The channel's gap, which the barrier for electrons subtracts, is unchecked, as are the density, the permittivity and the bonds.", "properties": {}}, "caveats": ["The potential feels no long-range field, and it sets where the ions near the interface end up, and so the interface's dipole. Melting eight pairs again in r²SCAN moved their mean barriers by up to 0.7 eV, and the standard errors leave that out.", "A stack has a gap if r²SCAN gives it over 0.3 eV at its one k-point. The others are averaged in, and the mean is unsound if they are the majority.", "By our own rule, a cell is partly crystallised if its cations' strongest Bragg peak is over half a perfect crystal's. Glassy ones have 0.15 to 0.4 of it, and some lie between.", "The hybrid's gaps of these glasses can miss those of real films by about 2 eV either way. Silica's is 9.9 eV against a measured 8.9 (Afanas'ev and Stesmans, 2000)."], "this_stack": {"electron_barrier_ev": 0.721, "hole_barrier_ev": 2.827, "r2scan_gap_at_one_k_point_ev": 1.435}, "mean_of_all_stacks": {"electron_barrier_ev": 0.721, "hole_barrier_ev": 2.827, "percent_with_a_gap": 100.0}, "partly_crystallised": false, "strongest_bragg_peak_of_the_cations": 0.196, "mean_atom_of_the_channel_faces": {"bonds_to_insulator_anions": 2.0, "bonds_to_insulator_cations": 0.062, "bonds_along_the_face": 0.0, "share_with_under_four_bonds": 0.0}, "largest_force_left_ev_angstrom": 0.092, "quench_ps": 13.8, "structure_from_learned_potential": {"lattice_angstrom": [[11.336, 0.0, 0.0], [0.0, 11.336, 0.0], [0.0, 0.0, 31.473]], "sites_fractional": [["Ga", 0.939, 0.9905, 0.455], ["Ga", 0.2436, 0.279, 0.4565], ["Ga", 0.0213, 0.5155, 0.448], ["Ga", 0.2293, 0.7359, 0.4527], ["Ga", 0.5413, 0.0216, 0.4505], ["Ga", 0.7362, 0.2422, 0.4487], ["Ga", 0.5471, 0.5356, 0.4572], ["Ga", 0.7351, 0.7658, 0.4471], ["As", 0.129, 0.3815, 0.402], ["As", 0.3748, 0.1332, 0.4154], ["As", 0.1111, 0.8841, 0.4138], ["As", 0.3752, 0.6218, 0.4095], ["As", 0.6205, 0.3805, 0.4061], ["As", 0.869, 0.1302, 0.4017], ["As", 0.6216, 0.8833, 0.3978], ["As", 0.8687, 0.6266, 0.4081], ["Ga", 0.002, 0.2521, 0.3596], ["Ga", 0.2485, 0.0032, 0.3662], ["Ga", 0.9988, 0.7529, 0.3634], ["Ga", 0.2567, 0.5043, 0.3597], ["Ga", 0.4947, 0.2503, 0.3628], ["Ga", 0.7524, 0.0032, 0.3567], ["Ga", 0.4928, 0.7469, 0.3604], ["Ga", 0.7508, 0.4998, 0.3608], ["As", 0.125, 0.125, 0.3152], ["As", 0.375, 0.375, 0.3152], ["As", 0.125, 0.625, 0.3152], ["As", 0.375, 0.875, 0.3152], ["As", 0.625, 0.125, 0.3152], ["As", 0.875, 0.375, 0.3152], ["As", 0.625, 0.625, 0.3152], ["As", 0.875, 0.875, 0.3152], ["Ga", 0.0, 0.0, 0.2701], ["Ga", 0.25, 0.25, 0.2701], ["Ga", 0.0, 0.5, 0.2701], ["Ga", 0.25, 0.75, 0.2701], ["Ga", 0.5, 0.0, 0.2701], ["Ga", 0.75, 0.25, 0.2701], ["Ga", 0.5, 0.5, 0.2701], ["Ga", 0.75, 0.75, 0.2701], ["As", 0.125, 0.375, 0.2251], ["As", 0.375, 0.125, 0.2251], ["As", 0.125, 0.875, 0.2251], ["As", 0.375, 0.625, 0.2251], ["As", 0.625, 0.375, 0.2251], ["As", 0.875, 0.125, 0.2251], ["As", 0.625, 0.875, 0.2251], ["As", 0.875, 0.625, 0.2251], ["Ga", 0.0, 0.25, 0.1801], ["Ga", 0.25, 0.0, 0.1801], ["Ga", 0.0, 0.75, 0.1801], ["Ga", 0.25, 0.5, 0.1801], ["Ga", 0.5, 0.25, 0.1801], ["Ga", 0.75, 0.0, 0.1801], ["Ga", 0.5, 0.75, 0.1801], ["Ga", 0.75, 0.5, 0.1801], ["As", 0.125, 0.125, 0.1351], ["As", 0.375, 0.375, 0.1351], ["As", 0.125, 0.625, 0.1351], ["As", 0.375, 0.875, 0.1351], ["As", 0.625, 0.125, 0.1351], ["As", 0.875, 0.375, 0.1351], ["As", 0.625, 0.625, 0.1351], ["As", 0.875, 0.875, 0.1351], ["Ga", 0.0, 0.9966, 0.091], ["Ga", 0.2553, 0.2517, 0.0889], ["Ga", 0.0019, 0.4984, 0.0914], ["Ga", 0.2555, 0.7481, 0.0907], ["Ga", 0.502, 0.9962, 0.0872], ["Ga", 0.7493, 0.2477, 0.0891], ["Ga", 0.5024, 0.4947, 0.0881], ["Ga", 0.7552, 0.7474, 0.0891], ["As", 0.1235, 0.3773, 0.0462], ["As", 0.3859, 0.1343, 0.0418], ["As", 0.1295, 0.8734, 0.0462], ["As", 0.3708, 0.6187, 0.0449], ["As", 0.6266, 0.3675, 0.0402], ["As", 0.8747, 0.1167, 0.0468], ["As", 0.6332, 0.8649, 0.0423], ["As", 0.8863, 0.6216, 0.0428], ["Ga", 0.001, 0.2435, 0.005], ["Ga", 0.2198, 0.0382, 0.0081], ["Ga", 0.0366, 0.7262, 0.9997], ["Ga", 0.2295, 0.5127, 0.9987], ["Ga", 0.5348, 0.2216, 0.9878], ["Ga", 0.7422, 0.0082, 0.9982], ["Ga", 0.5087, 0.7276, 0.0014], ["Ga", 0.792, 0.4598, 0.0033], ["O", 0.6679, 0.7888, 0.8121], ["O", 0.3474, 0.5075, 0.894], ["O", 0.3459, 0.391, 0.5827], ["Zr", 0.9559, 0.5482, 0.8388], ["O", 0.4822, 0.0904, 0.8352], ["Ti", 0.971, 0.3753, 0.6138], ["O", 0.2464, 0.0239, 0.8733], ["Ti", 0.7713, 0.4687, 0.5233], ["O", 0.9716, 0.6301, 0.699], ["O", 0.562, 0.1159, 0.7279], ["Ti", 0.6191, 0.4956, 0.7268], ["O", 0.8135, 0.3535, 0.5686], ["Ti", 0.6948, 0.6303, 0.8223], ["O", 0.9724, 0.9723, 0.6256], ["O", 0.6664, 0.527, 0.7808], ["O", 0.5079, 0.7903, 0.5696], ["O", 0.4288, 0.3105, 0.8605], ["Ti", 0.7143, 0.3457, 0.6144], ["O", 0.3093, 0.4038, 0.9684], ["O", 0.6747, 0.11, 0.8834], ["O", 0.4529, 0.889, 0.8856], ["O", 0.7814, 0.5488, 0.8622], ["O", 0.2669, 0.0066, 0.9528], ["O", 0.5666, 0.6192, 0.8659], ["Ti", 0.8772, 0.8122, 0.9124], ["Zr", 0.8341, 0.0708, 0.8993], ["Ti", 0.4593, 0.9354, 0.7157], ["Ti", 0.3397, 0.362, 0.8163], ["Ti", 0.0918, 0.9969, 0.8388], ["Ti", 0.5836, 0.9118, 0.6101], ["O", 0.703, 0.3307, 0.7177], ["O", 0.7293, 0.9373, 0.6439], ["Zr", 0.4011, 0.3839, 0.6426], ["Zr", 0.9803, 0.2567, 0.5164], ["O", 0.2256, 0.0091, 0.6307], ["O", 0.0101, 0.4459, 0.5026], ["O", 0.8257, 0.3278, 0.4867], ["Ti", 0.5818, 0.2354, 0.6916], ["Ti", 0.5813, 0.1045, 0.7897], ["O", 0.1008, 0.7453, 0.7686], ["O", 0.9319, 0.2231, 0.6415], ["O", 0.0152, 0.8032, 0.9479], ["O", 0.1065, 0.7477, 0.6367], ["O", 0.6275, 0.2435, 0.8119], ["O", 0.6006, 0.69, 0.4738], ["O", 0.9141, 0.2323, 0.8986], ["O", 0.8649, 0.1035, 0.7081], ["O", 0.2096, 0.9284, 0.8034], ["O", 0.708, 0.2065, 0.6494], ["O", 0.0562, 0.4657, 0.6552], ["Ti", 0.0414, 0.4685, 0.7194], ["Zr", 0.2349, 0.2352, 0.7271], ["O", 0.9084, 0.0833, 0.5033], ["Ti", 0.0528, 0.302, 0.856], ["Zr", 0.5442, 0.6111, 0.593], ["Ti", 0.4863, 0.7771, 0.5111], ["O", 0.8281, 0.9617, 0.9493], ["O", 0.6978, 0.3423, 0.8932], ["O", 0.6602, 0.1157, 0.4766], ["O", 0.5955, 0.7376, 0.6381], ["Ti", 0.1763, 0.7616, 0.8195], ["O", 0.1266, 0.6132, 0.9678], ["Ti", 0.3429, 0.3493, 0.9172], ["Ti", 0.0475, 0.5953, 0.5328], ["O", 0.0722, 0.1551, 0.8323], ["Ti", 0.5911, 0.2427, 0.8703], ["O", 0.8675, 0.6952, 0.8061], ["O", 0.8377, 0.8189, 0.7365], ["O", 0.4786, 0.2157, 0.6431], ["O", 0.4253, 0.5788, 0.6435], ["O", 0.4278, 0.8419, 0.9742], ["Ti", 0.164, 0.1008, 0.919], ["Zr", 0.7454, 0.7768, 0.6812], ["O", 0.3677, 0.8089, 0.7006], ["O", 0.9908, 0.7368, 0.5526], ["O", 0.769, 0.5071, 0.9474], ["O", 0.8558, 0.7135, 0.6301], ["O", 0.711, 0.5804, 0.5728], ["O", 0.1079, 0.6399, 0.4748], ["Ti", 0.9572, 0.7003, 0.7537], ["O", 0.9882, 0.4449, 0.8954], ["Ti", 0.1039, 0.9101, 0.6476], ["Ti", 0.348, 0.0972, 0.6513], ["O", 0.8919, 0.3423, 0.9755], ["O", 0.3511, 0.2567, 0.7728], ["Ti", 0.11, 0.6952, 0.9092], ["O", 0.717, 0.0125, 0.7927], ["Ti", 0.8342, 0.7052, 0.5662], ["O", 0.9488, 0.3426, 0.7232], ["O", 0.318, 0.393, 0.4889], ["O", 0.1062, 0.1372, 0.9791], ["Ti", 0.3236, 0.4808, 0.5368], ["Ti", 0.7957, 0.8809, 0.8033], ["Ti", 0.4031, 0.6057, 0.8545], ["O", 0.3379, 0.7486, 0.8293], ["O", 0.5574, 0.9175, 0.4965], ["O", 0.8188, 0.4129, 0.6485], ["O", 0.5735, 0.4239, 0.6131], ["O", 0.0959, 0.1394, 0.7417], ["O", 0.3397, 0.7879, 0.492], ["O", 0.5606, 0.6231, 0.9602], ["O", 0.19, 0.3697, 0.8335], ["O", 0.0914, 0.8339, 0.8623], ["O", 0.6017, 0.017, 0.5708], ["Ti", 0.9998, 0.6315, 0.639], ["Ti", 0.8431, 0.2635, 0.6927], ["O", 0.0491, 0.2997, 0.5731], ["O", 0.2582, 0.7515, 0.9147], ["Zr", 0.7391, 0.9997, 0.5258], ["O", 0.9526, 0.372, 0.8224], ["O", 0.0639, 0.9248, 0.7031], ["O", 0.4619, 0.9504, 0.7728], ["O", 0.1297, 0.6207, 0.8526], ["Ti", 0.9875, 0.0274, 0.7381], ["O", 0.9936, 0.5429, 0.7709], ["O", 0.8415, 0.9111, 0.8644], ["O", 0.9679, 0.5369, 0.5876], ["O", 0.9436, 0.6794, 0.8906], ["O", 0.8134, 0.0931, 0.5769], ["O", 0.8478, 0.6076, 0.5125], ["O", 0.1828, 0.407, 0.7299], ["O", 0.497, 0.3774, 0.7005], ["O", 0.4856, 0.5942, 0.7282], ["O", 0.4488, 0.5896, 0.536], ["O", 0.9649, 0.9637, 0.7927], ["Ti", 0.351, 0.8789, 0.9282], ["O", 0.4735, 0.978, 0.6481], ["O", 0.7374, 0.7466, 0.925], ["O", 0.2729, 0.2587, 0.6636], ["O", 0.754, 0.8373, 0.5568], ["O", 0.3349, 0.0708, 0.7067], ["O", 0.5861, 0.8287, 0.7096], ["Ti", 0.4772, 0.6968, 0.6865], ["Ti", 0.8442, 0.0681, 0.6299], ["Zr", 0.3786, 0.9477, 0.832], ["O", 0.8155, 0.8888, 0.4745], ["O", 0.1192, 0.2132, 0.4849], ["O", 0.0291, 0.032, 0.8983], ["O", 0.477, 0.2634, 0.9349], ["O", 0.6567, 0.1258, 0.9753], ["O", 0.195, 0.5688, 0.551], ["Ti", 0.8514, 0.3784, 0.9156], ["O", 0.6989, 0.6029, 0.6969], ["Ti", 0.664, 0.6074, 0.9191], ["O", 0.6299, 0.4593, 0.5007], ["O", 0.2006, 0.2551, 0.9076], ["O", 0.3956, 0.5141, 0.8089]]}, "structure_after_r2scan": {"lattice_angstrom": [[11.336, 0.0, 0.0], [0.0, 11.336, 0.0], [0.0, 0.0, 31.473]], "sites_fractional": [["Ga", 0.9425, 0.9872, 0.4541], ["Ga", 0.2474, 0.2773, 0.4555], ["Ga", 0.0209, 0.513, 0.4469], ["Ga", 0.2334, 0.7342, 0.4515], ["Ga", 0.5427, 0.0207, 0.4505], ["Ga", 0.7378, 0.2394, 0.4476], ["Ga", 0.5494, 0.5339, 0.4569], ["Ga", 0.737, 0.764, 0.4464], ["As", 0.1304, 0.3801, 0.4018], ["As", 0.3768, 0.1315, 0.4153], ["As", 0.1129, 0.8822, 0.4137], ["As", 0.3773, 0.6191, 0.4093], ["As", 0.6209, 0.3794, 0.4061], ["As", 0.8712, 0.1278, 0.4015], ["As", 0.6218, 0.8829, 0.3979], ["As", 0.8693, 0.6252, 0.4078], ["Ga", 0.0022, 0.2516, 0.3595], ["Ga", 0.249, 0.0025, 0.3658], ["Ga", 0.9995, 0.7525, 0.363], ["Ga", 0.2566, 0.5041, 0.3594], ["Ga", 0.4948, 0.2494, 0.3625], ["Ga", 0.7523, 0.0027, 0.3567], ["Ga", 0.4932, 0.7466, 0.3604], ["Ga", 0.7505, 0.499, 0.3605], ["As", 0.125, 0.125, 0.3152], ["As", 0.375, 0.375, 0.3152], ["As", 0.125, 0.625, 0.3152], ["As", 0.375, 0.875, 0.3152], ["As", 0.625, 0.125, 0.3152], ["As", 0.875, 0.375, 0.3152], ["As", 0.625, 0.625, 0.3152], ["As", 0.875, 0.875, 0.3152], ["Ga", 0.0, 0.0, 0.2701], ["Ga", 0.25, 0.25, 0.2701], ["Ga", 0.0, 0.5, 0.2701], ["Ga", 0.25, 0.75, 0.2701], ["Ga", 0.5, 0.0, 0.2701], ["Ga", 0.75, 0.25, 0.2701], ["Ga", 0.5, 0.5, 0.2701], ["Ga", 0.75, 0.75, 0.2701], ["As", 0.125, 0.375, 0.2251], ["As", 0.375, 0.125, 0.2251], ["As", 0.125, 0.875, 0.2251], ["As", 0.375, 0.625, 0.2251], ["As", 0.625, 0.375, 0.2251], ["As", 0.875, 0.125, 0.2251], ["As", 0.625, 0.875, 0.2251], ["As", 0.875, 0.625, 0.2251], ["Ga", 0.0, 0.25, 0.1801], ["Ga", 0.25, 0.0, 0.1801], ["Ga", 0.0, 0.75, 0.1801], ["Ga", 0.25, 0.5, 0.1801], ["Ga", 0.5, 0.25, 0.1801], ["Ga", 0.75, 0.0, 0.1801], ["Ga", 0.5, 0.75, 0.1801], ["Ga", 0.75, 0.5, 0.1801], ["As", 0.125, 0.125, 0.1351], ["As", 0.375, 0.375, 0.1351], ["As", 0.125, 0.625, 0.1351], ["As", 0.375, 0.875, 0.1351], ["As", 0.625, 0.125, 0.1351], ["As", 0.875, 0.375, 0.1351], ["As", 0.625, 0.625, 0.1351], ["As", 0.875, 0.875, 0.1351], ["Ga", 0.9985, 0.9977, 0.0904], ["Ga", 0.2526, 0.2527, 0.0896], ["Ga", 0.9996, 0.4998, 0.0911], ["Ga", 0.2544, 0.7491, 0.0905], ["Ga", 0.5022, 0.9954, 0.0875], ["Ga", 0.7491, 0.2477, 0.0889], ["Ga", 0.5024, 0.4945, 0.0885], ["Ga", 0.754, 0.7474, 0.089], ["As", 0.1185, 0.3749, 0.0462], ["As", 0.3818, 0.1336, 0.0433], ["As", 0.1278, 0.8742, 0.0453], ["As", 0.3685, 0.6162, 0.0453], ["As", 0.6247, 0.3667, 0.0403], ["As", 0.8713, 0.116, 0.0451], ["As", 0.6327, 0.8654, 0.0417], ["As", 0.8804, 0.619, 0.0416], ["Ga", 0.996, 0.2443, 0.0028], ["Ga", 0.2177, 0.04, 0.0079], ["Ga", 0.0299, 0.7273, 0.0006], ["Ga", 0.2229, 0.5129, 0.0003], ["Ga", 0.527, 0.2199, 0.9905], ["Ga", 0.738, 0.009, 0.9959], ["Ga", 0.5057, 0.7276, 0.0026], ["Ga", 0.7889, 0.4549, 0.0014], ["O", 0.6781, 0.7789, 0.811], ["O", 0.3549, 0.5073, 0.8918], ["O", 0.3509, 0.3887, 0.5824], ["Zr", 0.9665, 0.5446, 0.8376], ["O", 0.4922, 0.0843, 0.8341], ["Ti", 0.9819, 0.372, 0.6119], ["O", 0.2488, 0.0251, 0.8717], ["Ti", 0.7814, 0.4658, 0.521], ["O", 0.9815, 0.6239, 0.6975], ["O", 0.5723, 0.1029, 0.7248], ["Ti", 0.6245, 0.4842, 0.726], ["O", 0.8246, 0.3498, 0.5667], ["Ti", 0.7053, 0.6205, 0.8211], ["O", 0.9807, 0.9681, 0.6221], ["O", 0.6792, 0.5175, 0.7792], ["O", 0.5136, 0.7852, 0.5692], ["O", 0.4309, 0.3022, 0.8599], ["Ti", 0.7263, 0.3417, 0.6127], ["O", 0.2932, 0.4106, 0.9651], ["O", 0.6813, 0.1086, 0.88], ["O", 0.4519, 0.8876, 0.8873], ["O", 0.7916, 0.5403, 0.8609], ["O", 0.2708, 0.0132, 0.9525], ["O", 0.5744, 0.6111, 0.8633], ["Ti", 0.8762, 0.8094, 0.9107], ["Zr", 0.8401, 0.0679, 0.8957], ["Ti", 0.4677, 0.9234, 0.7141], ["Ti", 0.3414, 0.3538, 0.8156], ["Ti", 0.1014, 0.9927, 0.8381], ["Ti", 0.5905, 0.9046, 0.6086], ["O", 0.7123, 0.3233, 0.7158], ["O", 0.739, 0.932, 0.6429], ["Zr", 0.4124, 0.3757, 0.6408], ["Zr", 0.9836, 0.2526, 0.5151], ["O", 0.2345, 0.0004, 0.6292], ["O", 0.0105, 0.4441, 0.5019], ["O", 0.8299, 0.3243, 0.4851], ["Ti", 0.5919, 0.2261, 0.6896], ["Ti", 0.5867, 0.0886, 0.786], ["O", 0.1117, 0.7416, 0.7678], ["O", 0.9388, 0.2192, 0.6389], ["O", 0.0095, 0.8011, 0.9479], ["O", 0.1169, 0.7417, 0.6344], ["O", 0.6305, 0.2346, 0.8055], ["O", 0.6021, 0.6888, 0.4733], ["O", 0.9144, 0.2325, 0.8972], ["O", 0.8743, 0.0982, 0.7052], ["O", 0.2185, 0.9248, 0.8027], ["O", 0.7176, 0.2022, 0.6475], ["O", 0.0678, 0.4617, 0.6536], ["Ti", 0.0541, 0.4627, 0.7175], ["Zr", 0.2445, 0.2258, 0.7257], ["O", 0.9113, 0.0799, 0.5025], ["Ti", 0.0519, 0.2967, 0.8546], ["Zr", 0.5538, 0.6068, 0.592], ["Ti", 0.4897, 0.7744, 0.5104], ["O", 0.824, 0.9641, 0.9463], ["O", 0.6973, 0.339, 0.887], ["O", 0.6621, 0.1138, 0.4767], ["O", 0.608, 0.7339, 0.6364], ["Ti", 0.181, 0.7577, 0.8197], ["O", 0.1206, 0.6133, 0.9687], ["Ti", 0.3416, 0.3488, 0.9172], ["Ti", 0.0539, 0.5949, 0.5302], ["O", 0.0625, 0.1489, 0.8313], ["Ti", 0.5944, 0.2353, 0.8625], ["O", 0.8775, 0.6872, 0.804], ["O", 0.8449, 0.8081, 0.7347], ["O", 0.4887, 0.2068, 0.6418], ["O", 0.4431, 0.5701, 0.644], ["O", 0.4174, 0.8404, 0.9771], ["Ti", 0.1632, 0.1022, 0.9189], ["Zr", 0.7554, 0.7731, 0.6787], ["O", 0.3826, 0.7941, 0.7006], ["O", 0.9971, 0.734, 0.5525], ["O", 0.7589, 0.5006, 0.9454], ["O", 0.8654, 0.7085, 0.6291], ["O", 0.7204, 0.5756, 0.572], ["O", 0.1101, 0.6378, 0.4733], ["Ti", 0.9695, 0.6935, 0.752], ["O", 0.9913, 0.4423, 0.8938], ["Ti", 0.1107, 0.9038, 0.6446], ["Ti", 0.3563, 0.0885, 0.6503], ["O", 0.8877, 0.342, 0.9728], ["O", 0.3561, 0.2457, 0.7729], ["Ti", 0.1064, 0.6896, 0.9118], ["O", 0.7236, 0.0023, 0.7899], ["Ti", 0.8402, 0.7024, 0.5649], ["O", 0.9606, 0.337, 0.7213], ["O", 0.3227, 0.3903, 0.4884], ["O", 0.1045, 0.1377, 0.9782], ["Ti", 0.3291, 0.4779, 0.5361], ["Ti", 0.8057, 0.8717, 0.801], ["Ti", 0.4105, 0.5987, 0.8512], ["O", 0.3436, 0.7443, 0.8303], ["O", 0.5586, 0.9157, 0.4964], ["O", 0.829, 0.4089, 0.6478], ["O", 0.5834, 0.4151, 0.611], ["O", 0.1046, 0.1312, 0.7402], ["O", 0.3426, 0.783, 0.4919], ["O", 0.5553, 0.6284, 0.9589], ["O", 0.1911, 0.364, 0.8316], ["O", 0.088, 0.8342, 0.8589], ["O", 0.6073, 0.0125, 0.5706], ["Ti", 0.0099, 0.6258, 0.6371], ["Ti", 0.8535, 0.2589, 0.691], ["O", 0.0582, 0.2962, 0.5713], ["O", 0.2467, 0.7611, 0.916], ["Zr", 0.7437, 0.9972, 0.5242], ["O", 0.9531, 0.3694, 0.8209], ["O", 0.0696, 0.9164, 0.7], ["O", 0.4683, 0.9458, 0.7721], ["O", 0.1351, 0.6197, 0.8531], ["Ti", 0.9954, 0.0199, 0.7356], ["O", 0.0088, 0.5373, 0.7694], ["O", 0.846, 0.9062, 0.8617], ["O", 0.9753, 0.5323, 0.5867], ["O", 0.9467, 0.6782, 0.8889], ["O", 0.8178, 0.0901, 0.5756], ["O", 0.8546, 0.6083, 0.5114], ["O", 0.1942, 0.3984, 0.7277], ["O", 0.5058, 0.3668, 0.6996], ["O", 0.4898, 0.5798, 0.7296], ["O", 0.4558, 0.5842, 0.5362], ["O", 0.9705, 0.9548, 0.789], ["Ti", 0.3489, 0.8805, 0.93], ["O", 0.4817, 0.969, 0.6479], ["O", 0.7372, 0.7429, 0.9227], ["O", 0.2842, 0.2494, 0.6622], ["O", 0.758, 0.8339, 0.5561], ["O", 0.3417, 0.0613, 0.7056], ["O", 0.598, 0.8235, 0.7092], ["Ti", 0.4974, 0.6827, 0.6878], ["Ti", 0.852, 0.0632, 0.6283], ["Zr", 0.3843, 0.9447, 0.8326], ["O", 0.819, 0.8862, 0.474], ["O", 0.1216, 0.2117, 0.4835], ["O", 0.0326, 0.0276, 0.8981], ["O", 0.465, 0.2665, 0.9391], ["O", 0.6425, 0.1205, 0.9754], ["O", 0.2, 0.5659, 0.5496], ["Ti", 0.8467, 0.3799, 0.9109], ["O", 0.6899, 0.5981, 0.6943], ["Ti", 0.6579, 0.6058, 0.9185], ["O", 0.6395, 0.4598, 0.4994], ["O", 0.1978, 0.254, 0.9055], ["O", 0.3998, 0.5044, 0.8065]]}, "definitions": "The barrier for holes is the channel's valence edge less the insulator's, and that for electrons is the insulator's conduction edge less the channel's. By our own rule, the glass's valence edge passes over one filled level for every 20 anions, which in oxides usually puts it 0.2 to 0.7 eV under the highest, and with nitrogen can put it further. Its conduction edge passes over up to as many empty levels that are spread over fewer than ten atoms.", "run_times": ["r²SCAN and HSE06 on the channel's crystal in our DFT code (8 atoms): 46 s on 16 vCPUs (Intel Xeon).", "melt, quench and vibrations of the glass with PET-MAD, 6 runs (105 atoms): 916 to 2,461 s each on 4 vCPUs (AMD EPYC, Intel Xeon).", "r²SCAN relaxation of the glass in our DFT code, 6 runs (105 atoms): 199 to 940 s each on 16 vCPUs (AMD EPYC, Intel Xeon).", "levels of the glass in our DFT code, once with HSE06 and twice with dielectric-dependent PBE0, 6 runs (105 atoms): 274 to 733 s each on 16 vCPUs (AMD EPYC, Intel Xeon).", "melt and quench of the insulator on the channel with PET-MAD, 10 runs (235 atoms): 598 to 2,184 s each on 16 vCPUs (AMD EPYC, Intel Xeon).", "r²SCAN relaxation of the stack in our DFT code, 10 runs (235 atoms): 234 to 492 s each on 16 vCPUs (AMD EPYC, Intel Xeon)."]}